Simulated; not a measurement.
{"formula": "K4H2S", "space_group": "I4_1/amd", "property": "effective masses", "method": {"name": "r²SCAN+rVV10 without spin–orbit coupling or phonons, as the bare bands' conductivity masses, averaged over each edge's carriers at 300 K", "program": "The DFT code and BoltzTraP2 26.3.1", "known_error": "We have no test on bands as narrow as its holes', whose masses depend strongly on the functional, and whose real carriers often hop as small polarons, while in our tests the electrons' masses of 12 semiconductors were 8% off HSE06's."}, "notes": ["A carrier's mass is the harmonic mean over directions.", "The distance to the next band is the least at one k-point, among the states within 0.1 eV of the edge.", "Coordinates of k are in the reciprocal axes of the conventional cell.", "The remaining notes are on the crystal's structure and ground state.", "The gap in r²SCAN+rVV10 is typically 20 to 30% too narrow, by our tests."], "caution": "Some of these results are doubtful; see the notes after them.", "structure": {"origin_choice": 2, "cell": {"a": 9.27, "c": 8.939}, "sites": [["K", "16h", 0, 0.0719, 0.6948], ["H", "8c", 0, 0, 0], ["S", "4b", 0, 0.25, 0.375]], "relaxed_in": "r²SCAN+rVV10", "starting_structure": "a calculated one from the Alexandria database"}, "values": {"electron_mass_mₑ": 2.0, "electron_masses_by_direction_mₑ": {"in the ab plane": 1.4, "along c": 8.9}, "electron_density_of_states_mass_mₑ": 5.2, "effective_density_of_conduction_states_at_300_K_per_cm3": 3e+20, "conduction_bottom_at": "near k = (0.33, 0.33, 0.01)", "distance_to_the_next_conduction_band_eV": 0.03, "hole_mass_mₑ": 26, "hole_masses_by_direction_mₑ": {"in the ab plane": 27, "along c": 25}, "hole_density_of_states_mass_mₑ": 37, "effective_density_of_valence_states_at_300_K_per_cm3": 5.7e+21, "valence_top_at": "Γ", "distance_to_the_next_valence_band_eV": 0.0}, "ground_state": {"method": "r²SCAN+rVV10", "program": "dft", "energy_above_hull_meV_per_atom": 39, "magnetic_order": "none"}, "notes_on_the_results": {"notes": ["The valence band comes within 0.02 eV of its top at a point near k = (0.33, 0.33, 0.01) too.", "A check of the slopes at some points suggests that the interpolation makes the holes about 8% too heavy."]}, "run_times": {"this_property": ["r²SCAN+rVV10 single point with band energies, 6 runs (14 atoms, 3×3×3 k-mesh): from 7 s (bands at 27 k-points) to 17 s (bands at 320 k-points) on 16 vCPUs, summing to 67 s.", "r²SCAN+rVV10 single point with band energies (14 atoms, 3×3×3 k-mesh, bands at 2 k-points): 10 s on 4 vCPUs (Intel Xeon).", "BoltzTraP2, band interpolation and Boltzmann transport (14 atoms, 10 bands, 482 irreducible k-points): 12 s on 4 vCPUs (AMD EPYC).", "Together these used 19 vCPU-minutes."]}}